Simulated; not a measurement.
{"formula": "C8H8HoNO9", "space_group": "P-1", "property": "refractive index and optical absorption", "method": {"name": "r²SCAN+rVV10 by independent particles, moved to HSE06's gap, without excitons, local fields, phonons or spin–orbit coupling", "program": "our DFT code", "known_error": "We have no test with 4f electrons held in the core, and in our tests on 54 other crystals with direct gaps over 1.2 eV, it missed the refractive index measured below the gap by 3% on average."}, "notes": ["Local fields would lower the index and the absorption most for light polarised perpendicular to its layers. In our tests on four layered semiconductors, that index less the one within the layers was 0.2 to 0.6 too high, so a large birefringence may be half the real one, and a small one many times too small or of the wrong sign. The 4f electrons of Ho are held in the core, so every transition from or to them is missing, and the real crystal can absorb light below these onsets.", "The onsets share the error of HSE06's gap. In our tests on six semiconductors with 4f electrons in the core, HSE06's gap was narrower than the measured one, mostly an edge of absorption, by 0.35 eV on average and by up to 0.6.", "Coordinates of k are in the reciprocal axes of the conventional cell.", "The remaining notes are on the crystal's structure and ground state.", "Ho is calculated as trivalent, with its 4f electrons held in the core, so their moment and levels are left out. Its PAW file is pslibrary's, regenerated with an added f projector that was set by agreement with VASP.", "The gap in r²SCAN+rVV10 is usually too narrow, but the 4f levels that are left out, above all Pr's and Tb's, can really lie inside a wide gap, and make the real one narrower still."], "structure": {"cell": {"a": 6.374, "b": 9.469, "c": 9.578, "alpha": 72.25, "beta": 78.18, "gamma": 80.57}, "sites": [["N", "2i", 0.2313, 0.0534, 0.4549], ["H", "2i", 0.0328, 0.2474, 0.8668], ["H", "2i", 0.0148, 0.4051, 0.339], ["H", "2i", 0.0567, 0.3543, 0.7104], ["H", "2i", 0.0991, 0.3352, 0.0986], ["H", "2i", 0.1144, 0.2109, 0.5671], ["H", "2i", 0.266, 0.981, 0.5546], ["H", "2i", 0.2761, 1.0083, 0.8023], ["H", "2i", 0.2968, 0.8416, 0.8184], ["Ho", "2i", 0.4113, 0.711, 0.2005], ["C", "2i", 0.0887, 0.2958, 0.3334], ["C", "2i", 0.1361, 0.2554, 0.2013], ["C", "2i", 0.1416, 0.1911, 0.4592], ["C", "2i", 0.226, 0.1133, 0.1969], ["C", "2i", 0.2725, 0.0041, 0.3303], ["C", "2i", 0.2679, 0.0741, 0.0554], ["C", "2i", 0.382, 0.4825, 0.5178], ["C", "2i", 0.446, 0.56, 0.9394], ["O", "2i", 0.0528, 0.6947, 0.2095], ["O", "2i", 0.2624, 0.5528, 0.4257], ["O", "2i", 0.2633, 0.939, 0.7491], ["O", "2i", 0.2879, 0.9407, 0.0546], ["O", "2i", 0.28, 0.181, 0.9343], ["O", "2i", 0.329, 0.3851, 0.638], ["O", "2i", 0.3487, 0.8699, 0.3444], ["O", "2i", 0.3793, 0.6829, 0.9665], ["O", "2i", 0.4341, 0.5253, 0.8256]], "relaxed_in": "r²SCAN+rVV10", "starting_structure": "a measured one from the Crystallography Open Database"}, "values": {"refractive_index_at_long_wavelengths": 1.71, "electronic_permittivity": 2.94, "refractive_index_at_589_nm": 1.75, "refractive_index_at_589_nm_by_polarisation": {"at 15° from a": 1.53, "at 53° from b": 1.84, "at 33° from c": 1.87}, "birefringence_at_long_wavelengths": 0.298, "birefringence_at_589_nm": 0.347, "abbe_number": 22, "onset_of_direct_absorption_at_1_per_μm_eV": 3.94, "onset_above_band_gap_eV": 0.1, "onset_of_direct_absorption_at_10_per_μm_eV": 4.01, "direct_absorption_at_589_nm_per_μm": 0, "efficiency_of_an_ideal_solar_cell_0.5_μm_thick_by_direct_absorption_percent": 0.1}, "ground_state": {"method": "r²SCAN+rVV10", "program": "our DFT code", "energy_above_hull_meV_per_atom": 112, "magnetic_order_without_4f_moments": "none"}, "notes_on_the_results": {"notes": ["Every transition is moved up by 0.83 eV, which makes the least direct gap 3.92 eV, as in HSE06. The band gap in HSE06 is 3.84 eV, and without phonons nothing is absorbed between the two.", "The transition across r²SCAN+rVV10's least direct gap, at the zone-boundary point k = (0.5, 0, 0.5), is forbidden or nearly so: its Kane energy 2|p|²/m is under 0.01 eV. The first transition at that point whose mean Kane energy is 1 eV or more lies 1.44 eV higher. But absorption is strong just above that gap, so the transition across the least direct gap doesn't describe the edge.", "Some polarisation reaches 1 per μm at 3.92 eV, and at 4.59 eV all of them do, a spread of 0.66 eV. The first polarisation lies at 13° from c and the last at 28° from a, 78° apart. In between, the strongest absorption falls back to 0.07 per μm, at 4.44 eV.", "Up to 11 eV, the mean ε₂, smoothed by 0.1 eV, has 6 peaks, of which the lowest in energy and the most prominent are 2.7 at 4.2 eV, 2.8 at 5.5 eV, 2.6 at 6.3 eV and 2.1 at 9.1 eV."]}, "run_times": {"this_property": ["Our DFT code, HSE06 single point with band energies (54 atoms, 12 k-points, bands at 6 k-points): 6.0 min on 16 vCPUs (AMD EPYC).", "Our DFT code, r²SCAN+rVV10 single point with independent-particle optics (54 atoms, 36 k-points, 18-point k-mesh for the optics, 250 bands, k·p interpolation between the k-points): 53 s on 16 vCPUs (AMD EPYC).", "Our DFT code, r²SCAN+rVV10 single point with independent-particle optics (54 atoms, 36 k-points, 1 k-point for the optics, 86 empty bands): 40 s on 16 vCPUs (AMD EPYC).", "Together these used 2.0 vCPU-hours."]}}